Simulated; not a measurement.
{"formula": "PtRhTe4", "space_group": "P2/m", "property": "orbital make-up of the electronic states", "method": {"name": "r²SCAN+rVV10, with Löwdin's projections of the states", "program": "our DFT code", "known_error": "In our tests on 61 crystals, our DFT code and VASP agreed within 0.05 eV on a centre and 1 point on a share nine times in ten, but another choice of orbitals often changes a share by 10 to 60% of itself, and typically moves a centre by 0.1 eV, or by 0.3 for an early metal's d and 0.7 for a metal's p."}, "notes": ["Our DFT code projects the states on free atoms' orbitals, made orthogonal by Löwdin's method, and our own script averages over energy, so counts and shares are approximate.", "A shell's centre is the mean energy of the middle 80% of its filled states, over all its element's atoms, and its marks are the means around their 10% and 90% points. Its count includes its share of the bonds, so a formally empty shell has one too.", "Energies are from the Fermi level, and states are counted down to −12 eV, or −17 for Te 5s and Te 5p. A shell may have gaps between its marks, so its centre is a mean and needn't be a level. Weight in a distant band can pull a mark far out, and the centre too.", "Densities of states are of both spins, and are converged to about 5%, except beside narrow peaks and in dips. Those at the Fermi level are averaged over about 0.1 eV, so beside a steep edge they take in its tail.", "The rest of the states lies in shells that aren't named, such as most elements' outer s, or in no orbital, as between the atoms. Most metals' empty p shells aren't projected on, so their neighbours' counts and shares take in part of that weight.", "These states are calculated without spin–orbit coupling, which would split Pt 5d and Te 5p."], "structure": {"cell": {"a": 5.298, "b": 3.998, "c": 6.935, "beta": 90.03}, "sites": [["Pt", "1a", 0, 0, 0], ["Rh", "1f", 0, 0.5, 0.5], ["Te", "2m", 0.2531, 0, 0.6621], ["Te", "2n", 0.2533, 0.5, 0.172]], "relaxed_in": "r²SCAN+rVV10", "starting_structure": "a calculated one from the Alexandria database"}, "values": {"filled_shells": {"Pt 5d": {"electrons_per_atom": 8.9, "centre_eV": -3.97, "lower_mark_eV": -5.7, "upper_mark_eV": -2.1}, "Rh 4d": {"electrons_per_atom": 8.3, "centre_eV": -2.67, "lower_mark_eV": -4.9, "upper_mark_eV": -1.1}, "Te 5s": {"electrons_per_atom": 1.9, "centre_eV": -11.61, "lower_mark_eV": -12.9, "upper_mark_eV": -6.9}, "Te 5p": {"electrons_per_atom": 4.1, "centre_eV": -3.4, "lower_mark_eV": -5.9, "upper_mark_eV": -0.7}}, "states_at_the_fermi_level_per_eV_per_atom": 0.26, "mean_states_per_eV_per_atom_in_ranges_from_the_fermi_level": {"−1.5 to 0 eV": 0.65, "−0.3 to 0 eV": 0.37, "0 to 0.3 eV": 0.2, "0 to 1.5 eV": 0.36}, "shares_at_the_fermi_level_percent": {"Te 5p": 76, "Rh 4d": 11, "Pt 5d": 6, "Te 5s": 2, "the rest": 5}, "states_at_the_fermi_level_per_eV_per_atom_of_its_element": {"Pt 5d": 0.089, "Rh 4d": 0.17, "Te 5s": 0.009, "Te 5p": 0.3}}, "ground_state": {"method": "r²SCAN+rVV10", "program": "our DFT code", "energy_above_hull_meV_per_atom": 2, "magnetic_order": "none"}, "notes_on_the_results": {"notes": ["Within 1.5 eV of the Fermi level the density of states, per eV and atom and averaged over about 0.1 eV, is highest (0.94) at −1.10 eV. Within 1.5 eV of the Fermi level it is lowest (0.18) at +0.30 eV."]}, "run_times": {"this_property": ["Our DFT code, r²SCAN+rVV10 single point with density of states (6 atoms, 315 k-points, 2,210-point k-mesh for the density of states): 27 s on 16 vCPUs (AMD EPYC)."]}}